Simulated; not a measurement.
{"formula": "FeAsO4", "space_group": "Imma", "property": "Bader charges", "method": {"name": "r²SCAN+U (U = 2.5 eV on Fe), with Bader's analysis of the density", "program": "our DFT code", "known_error": "In our tests on over 100 crystals, our DFT code's and VASP's mean charges of an element differed by 0.01 e in the median, and by about 0.3 e at most, in perchlorates, where our DFT code's match a calculation with all the electrons."}, "notes": ["Sites are numbered by element in the order of the structure's list, and are given only where an element's atoms differ by 0.05 e or more.", "A Bader charge is not an oxidation state: in a salt it's usually smaller, and in an alloy it also counts how the atoms share the space.", "Our own script averages the atoms' charges, and gives any maximum of the density on a bond between two like atoms of a non-metal or metalloid to those atoms.", "The remaining notes are on the crystal's structure and ground state.", "A real form can lie above another if it is made at high pressure or temperature. DFT can also misrank two forms, as r²SCAN puts rutile above anatase, and hcp Co above bcc.", "In our tests on oxides, the gap in r²SCAN with a U missed measured ones by 0.5 eV on average, and was about as often too wide as too narrow.", "r²SCAN+U can choose the wrong magnetic order, or give one to a crystal that really has none."], "values": {"mean_charges_e": {"Fe": 2.02, "As": 2.85, "O": -1.22}, "charges_of_unlike_sites_e": {"O1": -1.22, "O2": -1.24, "O3": -1.23, "O4": -1.18}, "mean_basin_volumes_Å3": {"Fe": 7.6, "As": 7.7, "O": 15.0}}, "structure": {"cell": {"a": 10.82, "b": 13.55, "c": 6.554}, "sites": [["Fe", "4a", 0, 0, 0], ["Fe", "8g", 0.25, 0.136, 0.25], ["As", "4e", 0, 0.25, 0.0692], ["As", "8g", 0.25, 0.5731, 0.25], ["O", "8h", 0, 0.1447, 0.9373], ["O", "8i", 0.1275, 0.25, 0.2245], ["O", "16j", 0.1361, 0.0156, 0.2093], ["O", "16j", 0.2185, 0.1395, 0.5449]], "relaxed_in": "r²SCAN+U (U = 2.5 eV on Fe)", "starting_structure": "a measured one from the Crystallography Open Database"}, "ground_state": {"method": "r²SCAN+U", "program": "our DFT code", "energy_above_hull_meV_per_atom": 13, "magnetic_order": "antiferromagnetic"}, "notes_on_the_results": {"notes": ["The basins leave out 6% of the cell, where the density is under 0.001 electrons per bohr³.", "The remaining notes are on the crystal's structure and ground state.", "The crystal lies 13 meV per atom above another structure of this formula, one from our own calculations in space group Pbcn."]}, "run_times": {"this_property": ["Our DFT code, r²SCAN+U single point with Bader charges (72 atoms, 54 k-points, spin-polarised): 2.7 min on 16 vCPUs (AMD EPYC)."]}}